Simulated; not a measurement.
{"formula": "Na4HoSc3Se8", "space_group": "R-3m", "property": "refractive index and optical absorption", "method": {"name": "r²SCAN by independent particles, moved to HSE06's gap, without excitons, local fields, phonons or spin–orbit coupling", "program": "our DFT code", "known_error": "We have no test with 4f electrons held in the core, and in our tests on 54 other crystals with direct gaps over 1.2 eV, it missed the refractive index measured below the gap by 3% on average."}, "notes": ["The 4f electrons of Ho are held in the core, so every transition from or to them is missing, and the real crystal can absorb light below these onsets.", "The onsets share the error of HSE06's gap. In our tests on six semiconductors with 4f electrons in the core, HSE06's gap was narrower than the measured one, mostly an edge of absorption, by 0.35 eV on average and by up to 0.6.", "The remaining notes are on the crystal's structure and ground state.", "Ho is calculated as trivalent, with its 4f electrons held in the core, so their moment and levels are left out. Its PAW file is pslibrary's, regenerated with an added f projector that was set by agreement with VASP.", "The gap in r²SCAN is typically 20 to 30% too narrow, by our tests."], "values": {"refractive_index_at_long_wavelengths": 2.45, "electronic_permittivity": 6.02, "refractive_index_at_589_nm": 2.67, "refractive_index_at_589_nm_by_polarisation": {"across c": 2.76, "along c": 2.48}, "birefringence_at_long_wavelengths": 0.185, "birefringence_at_589_nm": 0.283, "abbe_number": null, "onset_of_direct_absorption_at_1_per_μm_eV": 3.01, "onset_above_band_gap_eV": 0.71, "onset_of_direct_absorption_at_10_per_μm_eV": 3.13, "direct_absorption_at_589_nm_per_μm": 0, "efficiency_of_an_ideal_solar_cell_0.5_μm_thick_by_direct_absorption_percent": 5.4}, "structure": {"cell": {"a": 7.948, "c": 20.668}, "sites": [["Na", "3a", 0, 0, 0], ["Na", "9e", 0.5, 0, 0], ["Ho", "3b", 0, 0, 0.5], ["Sc", "9d", 0.5, 0, 0.5], ["Se", "6c", 0, 0, 0.2394], ["Se", "18h", 0.162, 0.838, 0.0922]], "relaxed_in": "r²SCAN", "starting_structure": "a calculated one from the Alexandria database"}, "ground_state": {"method": "r²SCAN", "program": "our DFT code", "energy_above_hull_meV_per_atom": 6, "magnetic_order_without_4f_moments": "none"}, "notes_on_the_results": {"notes": ["Every transition is moved up by 0.55 eV, which makes the least direct gap 2.29 eV, as in HSE06. That is also its band gap. The calculated cell is nearly 4 copies of a smaller one, whose bands it folds together, so the least direct gap here may be an indirect gap of that smaller cell.", "The transition across r²SCAN's least direct gap, at Γ in this cell's folded zone, is weak: its Kane energy 2|p|²/m is 0.02 eV, as a mean over polarisations (0.02 across c and 0.00 along c). Several states lie at each end, and the Kane energy is summed over those at one end. The first transition at that point whose mean Kane energy is 1 eV or more lies 0.73 eV higher.", "Direct absorption that is under 1 per μm, but can still matter in a thick piece, begins at the least direct gap of 2.29 eV.", "Some polarisation reaches 1 per μm at 3.00 eV, and at 3.28 eV all of them do, a spread of 0.29 eV. By axis, it is first reached at 3.00 eV across c and 3.28 eV along c.", "Up to 9 eV, the mean ε₂, smoothed by 0.1 eV, has peaks of 11 at 3.6 eV, 8.6 at 5.3 eV, 6.9 at 6.3 eV and 5.9 at 7.8 eV.", "The mean index rises by 0.2223 from 656 to 486 nm, for an Abbe number of 7.5, which doesn't count, since the crystal absorbs at or near those wavelengths.", "Sunlight (AM1.5G) offers 9.0 mA/cm² above the band gap of 2.29 eV, of which a film 500 nm thick on a mirror, with no reflection at its front, absorbs 3.0. With only the radiative loss of a perfect absorber with that gap, a film's efficiency would be 5.4%."]}, "run_times": {"this_property": ["Our DFT code, HSE06 single point with band energies (16 atoms, 3×3×3 k-mesh, bands at 3 k-points): 1.7 min on 16 vCPUs (Intel Xeon).", "Our DFT code, r²SCAN single point with independent-particle optics (16 atoms, 4×4×4 k-mesh, 194 bands, k·p interpolation between the k-points): 1.8 min on 4 vCPUs (Intel Xeon).", "Our DFT code, r²SCAN single point with independent-particle optics (16 atoms, 4×4×4 k-mesh, 1 k-point for the optics, 48 empty bands): 53 s on 4 vCPUs (Intel Xeon).", "Together these used 38 vCPU-minutes."]}}